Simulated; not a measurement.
{"formula": "InAlN2", "space_group": "Pna2_1", "property": "point defect", "of": {"defect": "N on Al's site"}, "method": {"name": "r²SCAN supercell at one k-point, searched from several starting structures in PBEsol, relaxed in VASP, given its energies by single points in our DFT code, corrected for its size, and set against HSE06's band edges", "program": "VASP 6.6.1 for the supercells' structures, with our DFT code for their energies, our DFT code for the band edges and the permittivity, and pydefect 0.10.1 for the correction", "known_error": "This sort of defect wasn't checked systematically, but donors' levels deeper than 0.1 eV were 0.4 eV from measured ones on average, and anion vacancies' 0.6 eV; formation energies were 0.5 eV off for Schottky and Frenkel pairs, nearly all in halides, and a like calculation of neutral oxygen vacancies was 0.8 eV off. All those tests but the oxygen vacancies' had VASP's energies for the supercells, and not our DFT code's. The cells weren't relaxed again in our DFT code, which would usually change the energies only slightly. A capture's relaxation and emission peak are more sensitive to that."}, "notes": ["Charges from +2 to 0 were calculated, in a supercell of 64 atoms whose images lie 10.3 Å apart. There, at one mean-value k-point, away from Γ, VASP relaxed nine defect structures with PBEsol, and then, with r²SCAN, the best at each charge that the defect held. A relaxation stops, often at its first step in the second functional, once it is predicted to gain under 4 meV more in the first or 8 meV in the second, and that gain is counted. One that runs out of steps may have up to 50 meV left. The size correction (after Kumagai and Oba) uses a static permittivity of 9.7 to 11.2 by axis.", "The remaining notes are on the crystal's structure and ground state.", "The gap in r²SCAN is typically 20 to 30% too narrow, by our tests."], "caution": "Some of these results are doubtful; see the notes after them.", "structure": {"cell": {"a": 5.714, "b": 6.646, "c": 5.359}, "sites": [["In", "4a", 0.0908, 0.1235, 0], ["Al", "4a", 0.0761, 0.6256, 0.0028], ["N", "4a", 0.0596, 0.6032, 0.3545], ["N", "4a", 0.1042, 0.147, 0.4061]], "relaxed_in": "r²SCAN", "starting_structure": "a calculated one from the Materials Project"}, "values": {"host_band_gap_eV": 2.78, "stable_charges": null, "transition_levels": [{"charges": "+2/+1", "above_valence_band_eV": 0.94, "below_conduction_band_eV": 1.84}, {"charges": "+1/0", "above_valence_band_eV": 2.57, "below_conduction_band_eV": 0.21}], "formation_energy_with_fermi_level_at_valence_band_top_eV": {"+2": 3.82, "+1": 4.76, "0": 7.33}, "formation_energy_with_fermi_level_in_mid_gap_eV": 6.15, "growth_for_these_energies": {"chemical_potentials_from_elements_at_0_K_eV": {"N": -0.2, "Al": -3.06}, "in_equilibrium_with": ["the phases into which the crystal would decompose, in its place", "elemental In", "solid AlN from the Materials Project"]}, "unpaired_electrons": {"+2": 0, "+1": 1, "0": 0}, "capture_of_a_carrier": {"charge_before": 2, "captures": "electron", "zero_phonon_line_eV": 1.84, "relaxation_energy_eV": null, "mean_phonon_energy_meV": null, "huang_rhys_factor": null, "classical_barrier_to_nonradiative_capture_eV": null, "emission_peak_if_radiative_eV": null, "emission_width_at_300_K_eV": null}}, "ground_state": {"method": "r²SCAN", "program": "our DFT code", "energy_above_hull_meV_per_atom": 14, "magnetic_order": "none"}, "notes_on_the_results": {"notes": ["Aligned by the mean electrostatic potential, HSE06's valence-band top lies 0.59 eV below r²SCAN's, and its conduction-band bottom 0.12 eV above r²SCAN's, whose gap is 2.07 eV with the supercell's settings. Unless it is said below, a deep level stays put while those edges move, so its depth changes by that edge's shift.", "The formation energies and levels are from single points in our DFT code with r²SCAN, at the same k-point, on the structures that VASP relaxed: the perfect cell's and the defect's at charges of +2, +1 and 0. The elements' energies are our DFT code's too, as the chemical potentials are. The structures, the spins, the orbitals that decide which states count and the relaxation that follows a capture are VASP's. So are r²SCAN's own gap and band edges above.", "At a charge of +2, it has 4 N at 1.52 to 1.57 Å, where Al had 4 N at 1.90 Å. At a charge of +1, with one unpaired electron and 56% of the atoms' spin on one N, it has 3 N at 1.44 Å, where Al had 4 N at 1.90 Å (of which 1 N is now 2.63 Å away), and lies 0.5 Å off the site. At a charge of 0, it has 3 N at 1.49 Å, where Al had 4 N at 1.90 Å (of which 1 N is now 2.64 Å away), and lies 0.3 Å off the site.", "By these energies the crystal can't form from N₂ at 1000 K and 1 bar (−1.03 eV for N), so, of the growths that its competing phases allow, the one that needs the least of that gas is taken, whether or not it is the best. These energies put the crystal 14 meV per atom above its competing phases of other formulas, which is within the functional's error, so it is taken as level with them, which narrows the chemical potentials' range or fixes them.", "At a charge of +2 the defect can capture an electron from the conduction-band bottom, which frees 1.84 eV. The energy that the atoms then give to phonons is uncertain, since before they move the captured carrier may lie partly in a band, so it isn't given, and nor is what follows from it. Any error in HSE06's gap passes into these energies.", "No run was made at a negative charge, since the search stops where PBEsol shows no level of the defect's own for more electrons, so such a state isn't ruled out.", "A separate search, for the crystal's doping limits, found this defect lower, with a formation energy at the valence-band top of 9.85 eV at a charge of −1 (for a charged state, that is VASP's energy plus the two codes' difference in this study). So which charges are stable isn't settled, nor is any level or energy that this undercuts.", "These numbers aren't settled, and are only for information. The charges that came out stable are +2, +1 and 0.", "Only the nearest neighbours are listed, so longer bonds may be left out. HSE06 often makes so wide a gap too narrow, by a few tenths of an eV or, in the widest, by over 2 eV, so levels may lie further from one edge or both than is given, and one just inside the true gap may be missed. The edges' error also passes into the formation energies of charged states, and of those with a shallow or localised carrier."]}, "run_times": {"this_property": ["Our DFT code, r²SCAN single point, 5 runs: from 12 s (16 atoms, 48 k-points) to 49 s (64 atoms, 1 k-point, charged cell) on 4 vCPUs (Intel Xeon), summing to 3.0 min.", "Our DFT code, HSE06 single point with band energies (16 atoms, 54 k-points, bands at 2 k-points): 54 s on 16 vCPUs (AMD EPYC).", "Our DFT code, r²SCAN single point with band energies (16 atoms, 108 k-points, bands at 4 k-points): 10 s on 4 vCPUs (AMD EPYC 9R45).", "Our DFT code, r²SCAN DFPT Γ-point phonons, permittivity and Born charges with their ground state (16 atoms, 72 k-points, further k-points of its own for the field's response): 5 s on one H100 GPU.", "pydefect, finite-size charge corrections, 8 runs: 2 to 3 s each on 4 vCPUs (AMD EPYC), summing to 18 s.", "Its runs, timed or not, include those on the perfect crystal, and any on an element, but not those behind its hull of competing phases."]}}